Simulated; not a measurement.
{"formula": "KTl3Np2Te6", "space_group": "C2/m", "property": "electric field gradients and quadrupole couplings", "method": {"name": "r²SCAN+rVV10", "program": "dft", "known_error": "In our tests on 74 crystals, none a known magnet or with a U, 83 quadrupole couplings lay typically 10% from the measured ones, but small ones can be far off, and in four salts with nearly degenerate d orbitals Fe's Mössbauer splittings were mostly 1.6 to 3 times too large."}, "notes": ["The gradients are for atoms at rest. Vzz is the tensor's principal value of largest size. A coupling is the size of eQVzz/h, for the isotope's tabulated quadrupole moment Q (Stone, IAEA, INDC(NDS)-0833, 2021). A site's number counts its element's sites in the structure's order.", "Spin–orbit coupling is left out, which can move the gradients at and beside Tl, Np and Te. In our tests it moved some heavy elements' by next to nothing, and Bi's in Bi₂Se₃ by over half.", "We haven't compared a gradient at Tl1 and Tl2 with measurement, so the known error doesn't cover it.", "The gradients are those of the magnetic state, whose order, uneven filling of the orbitals or slight distortion can give a site a gradient or an asymmetry that the structure's symmetry forbids. Where it makes a site's atoms differ, the largest is given. An NQR line leaves out the hyperfine field of that order, which would split it.", "The remaining notes are on the crystal's structure and ground state.", "A partly filled 5f shell has several states in r²SCAN, and a calculation can end in one that is up to 0.1 eV per atom above the lowest, with another gap and another ranking of the magnetic orders. In our tests, r²SCAN's volumes for metals with moments on uranium, plutonium or americium ran from 6% too small to 15% too large.", "The ground state's moments on neptunium are the spins alone, without the orbital moments that spin–orbit coupling brings. The real moments on neptunium, and their order, may be quite different, and in many such metals they vanish.", "DFT can miss strong correlation in the 5f bands of neptunium, so the real states at the Fermi level may be quite different.", "r²SCAN+rVV10 can give a metal moments that are too large, or that the real one lacks, and can choose the wrong order."], "caution": "Some of these results are doubtful; see the notes after them.", "values": {"sites": {"K": {"Vzz_1e21_V_per_m2": -1.18, "asymmetry": 0.55, "Vzz_axis": "at 45° to its shortest bond (to Te)", "isotope": "39K", "quadrupole_coupling_size_MHz": 1.73, "highest_NQR_line_MHz": 0.906}, "Tl1": {"Vzz_1e21_V_per_m2": 28.5, "asymmetry": 0.03}, "Tl2": {"Vzz_1e21_V_per_m2": -6.71, "asymmetry": 0.57}, "Np": {"Vzz_1e21_V_per_m2": null}, "Te1": {"Vzz_1e21_V_per_m2": -3.66, "asymmetry": 0.87}, "Te2": {"Vzz_1e21_V_per_m2": null}, "Te3": {"Vzz_1e21_V_per_m2": -15.7, "asymmetry": 0.81}}}, "structure": {"cell": {"a": 20.579, "b": 4.389, "c": 9.756, "beta": 103.37}, "sites": [["K", "2a", 0, 0, 0], ["Tl", "2c", 0, 0, 0.5], ["Tl", "4i", 0.3387, 0, 0.1623], ["Np", "4i", 0.3297, 0, 0.6619], ["Te", "4i", 0.1726, 0, 0.5684], ["Te", "4i", 0.1739, 0, 0.1172], ["Te", "4i", 0.4836, 0, 0.7193]], "relaxed_in": "r²SCAN+rVV10", "starting_structure": "a calculated one from the Alexandria database"}, "ground_state": {"method": "r²SCAN+rVV10", "program": "dft", "energy_above_hull_meV_per_atom": 71, "magnetic_order": "antiferromagnetic", "kind_of_order_is_decided_in_this_method": false}, "notes_on_the_results": {"notes": ["In 10²¹ V/m², Vzz comes out as +2.83 (asymmetry 0.79) at Np. That isn't given as a value, since the f shell may be partly filled, and this calculation can't be relied on for which of its orbitals are filled.", "In 10²¹ V/m², Vzz comes out as −2.46 (asymmetry 0.27) at Te2. That isn't given as a value, since it changes much with the k-points.", "At Tl1, Tl2, Te1 and Te3, a coarser mesh of k-points may change the gradient by up to a quarter, or by 0.04 × 10²¹ V/m² where it is small.", "Where the asymmetry is near 1, Vzz's sign and axis say little.", "The remaining notes are on the crystal's structure and ground state.", "The magnetic order is undecided, since the lowest states are too close to rank with confidence."]}, "run_times": {"this_property": ["r²SCAN+rVV10 single point with electric field gradients, 2 runs (24 atoms, spin-polarised): 10 min (300 k-points) and 12 min (144 k-points) on 16 vCPUs (Intel Xeon)."]}}